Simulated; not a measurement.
{"formula": "RbHgSnTe3", "space_group": "Cmcm", "property": "electric field gradients and quadrupole couplings", "method": {"name": "r²SCAN+rVV10", "program": "dft", "known_error": "These runs use's own PAW data, which differ from the ground state's."}, "notes": ["The gradients are for atoms at rest. Vzz is the tensor's principal value of largest size. A coupling is the size of eQVzz/h, for the isotope's tabulated quadrupole moment Q (Stone, IAEA, INDC(NDS)-0833, 2021). A site's number counts its element's sites in the structure's order.", "Spin–orbit coupling is left out, which can move the gradients at and beside Hg, Sn and Te. In our tests it moved some heavy elements' by next to nothing, and Bi's in Bi₂Se₃ by over half.", "We haven't compared a gradient at Hg with measurement, so the known error doesn't cover it."], "caution": "Some of these results are doubtful; see the notes after them.", "values": {"sites": {"Rb": {"Vzz_1e21_V_per_m2": 1.21, "asymmetry": 0.03, "isotope": "87Rb", "quadrupole_coupling_size_MHz": 3.92, "highest_NQR_line_MHz": 1.96}, "Hg": {"Vzz_1e21_V_per_m2": -12.4, "asymmetry": 0.65, "Vzz_axis": "along c", "isotope": "201Hg", "quadrupole_coupling_size_MHz": 116, "highest_NQR_line_MHz": 62.1}, "Sn": {"Vzz_1e21_V_per_m2": 4.47, "asymmetry": 0.13}, "Te1": {"Vzz_1e21_V_per_m2": 24.1, "asymmetry": 0.3}, "Te2": {"Vzz_1e21_V_per_m2": -11.8, "asymmetry": 0.51}}}, "structure": {"cell": {"a": 4.475, "b": 15.608, "c": 11.797}, "sites": [["Rb", "4c", 0, 0.2538, 0.25], ["Hg", "4c", 0, 0.5598, 0.25], ["Sn", "4a", 0, 0, 0], ["Te", "4c", 0, 0.9428, 0.25], ["Te", "8f", 0, 0.3655, 0.536]], "relaxed_in": "r²SCAN+rVV10", "starting_structure": "a calculated one from the Open Quantum Materials Database"}, "ground_state": {"method": "r²SCAN+rVV10", "program": "dft", "energy_above_hull_meV_per_atom": 50, "magnetic_order": "none"}, "notes_on_the_results": {"notes": ["At Rb, Sn, Te1 and Te2, a coarser mesh of k-points may change the gradient by up to a quarter, or by 0.04 × 10²¹ V/m² where it is small."]}, "run_times": {"this_property": ["r²SCAN+rVV10 single point with electric field gradients (12 atoms, 450 k-points): 83 s on 4 vCPUs (Intel Xeon).", "r²SCAN+rVV10 single point with electric field gradients on a coarser k-mesh as a check (12 atoms, 288 k-points): 62 s on 4 vCPUs (Intel Xeon).", "Together these used 9.7 vCPU-minutes."]}}